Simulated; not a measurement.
{"formula": "RbH2SBr", "space_group": "Pmma", "property": "electric field gradients and quadrupole couplings", "method": {"name": "r²SCAN+rVV10", "program": "dft", "known_error": "In our tests on 74 crystals, 83 quadrupole couplings of various elements lay typically 10% from the measured ones, and within 25% four times in five, though small ones can be far off."}, "notes": ["The gradients are for atoms at rest. Vzz is the tensor's principal value of largest size. A coupling is the size of eQVzz/h, for the isotope's tabulated quadrupole moment Q (Stone, IAEA, INDC(NDS)-0833, 2021).", "Our tests had no ²H.", "The remaining notes are on the crystal's structure and ground state.", "The gap in r²SCAN+rVV10 is typically 20 to 30% too narrow, by our tests."], "caution": "The crystal's structure or ground state is in some doubt; see the notes after the results.", "structure": {"cell": {"a": 9.423, "b": 4.913, "c": 5.766}, "sites": [["Rb", "2a", 0, 0, 0], ["H", "4k", 0.25, 0.2008, 0.3922], ["S", "2e", 0.25, 0, 0.5543], ["Br", "2f", 0.25, 0.5, 0.0406]], "relaxed_in": "r²SCAN+rVV10", "starting_structure": "a calculated one, made by putting other elements into a structure from the Materials Project or the Crystallography Open Database and relaxing it with the learned potential PET-OMat"}, "values": {"sites": {"Rb": {"Vzz_1e21_V_per_m2": 4.15, "asymmetry": 0.12, "isotope": "87Rb", "quadrupole_coupling_size_MHz": 13.4, "highest_NQR_line_MHz": 6.71}, "H": {"Vzz_1e21_V_per_m2": 1.87, "asymmetry": 0.15, "isotope": "2H", "quadrupole_coupling_size_MHz": 0.129, "highest_NQR_line_MHz": 0.102}, "S": {"Vzz_1e21_V_per_m2": -19.7, "asymmetry": 0.68, "isotope": "33S", "quadrupole_coupling_size_MHz": 33.0, "highest_NQR_line_MHz": 17.7}, "Br": {"Vzz_1e21_V_per_m2": -1.9, "asymmetry": 0.27, "Vzz_axis": "along a", "isotope": "79Br", "quadrupole_coupling_size_MHz": 14.2, "highest_NQR_line_MHz": 7.17}}}, "ground_state": {"method": "r²SCAN+rVV10", "program": "dft", "energy_above_hull_meV_per_atom": 33, "magnetic_order": "none"}, "notes_on_the_results": {"notes": ["By Löwdin's projections, Br's p orbital along the axis of Vzz holds 1.94 electrons, and the two across it 1.90 each on average. These counts move charge from anions to cations, so they compare only between sites with like neighbours, and to about 0.03 electron. In our tests an imbalance of under 0.2 electron followed the gradient poorly.", "The remaining notes are on the crystal's structure and ground state.", "The crystal's relaxation moved far from the starting structure."]}, "run_times": {"this_property": ["r²SCAN+rVV10 single point with electric field gradients (10 atoms, 144 k-points): 17 s on 4 vCPUs (Intel Xeon).", "r²SCAN+rVV10 single point (10 atoms, 144 k-points): 25 s on 4 vCPUs (Intel Xeon).", "Together these used 2.8 vCPU-minutes."]}}